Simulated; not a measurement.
{"formula": "TlMo3Se3", "space_group": "P6_3/m", "property": "relaxed structure and formation energy", "method": {"name": "r²SCAN", "program": "our DFT code", "known_error": "On compounds other than oxides and halides in our tests, it missed measured formation enthalpies by 0.06 eV per atom and volumes by 1.6% on average. Its competing phases and elements may have used one too. Put on one zero, their energies agreed within 0.13 meV per atom in nine of ten, but about one magnetic run in fifty ended in another state."}, "notes": ["A learned potential took the relaxation's first steps, and DFT finished it. No distortion of lower symmetry was looked for, except any that an order of spins or orbitals brings, so the crystal may be unstable against one.", "The values with spin–orbit coupling rest on a further run, with no atom moved. All the others leave it out. In our tests on six compounds, our DFT code and VASP differed by 0.01 eV per atom on average in the coupling's effect on the formation energy.", "The hull is built from a list of measured and predicted phases of these elements, in the same method. Most of those were relaxed by a learned potential and then loosely by DFT, which in a few left the potential's cell as it was.", "In our tests the cohesive energies of 22 transition metals missed by 0.4 eV per atom on average, and a compound carries its elements' errors in proportion.", "Without spin–orbit coupling, which lowers free atoms of Tl, Pb, Bi and Po, the cohesive energy is too high.", "The formation energy is relative to hcp Tl, bcc Mo and trigonal Se.", "Our list of phases has no other structure of this formula, so none was compared."], "caution": "Some of these results are doubtful; see the notes after them.", "structure": {"cell": {"a": 9.14, "c": 4.492}, "sites": [["Tl", "2c", "1/3", "2/3", 0.25], ["Mo", "6h", 0.0313, 0.1799, 0.25], ["Se", "6h", 0.3598, 0.2957, 0.25]], "relaxed_in": "r²SCAN", "before_relaxation": {"source": "a calculated one from the Materials Project", "space_group": "P6_3/m", "cell": {"a": 9.152, "c": 4.498}, "sites": [["Tl", "2c", "1/3", "2/3", 0.25], ["Mo", "6h", 0.0319, 0.1801, 0.25], ["Se", "6h", 0.3599, 0.2946, 0.25]]}}, "values": {"formation_energy_eV_per_atom": -0.586, "energy_above_hull_meV_per_atom": 0, "cohesive_energy_eV_per_atom": 4.38, "band_gap_eV": 0.0, "states_at_fermi_level_per_eV_per_atom": 0.017, "unenhanced_sommerfeld_coefficient_mJ_per_K2_per_mol_of_atoms": 0.04, "density_g_per_cm3": 7.45, "volume_Å3_per_atom": 23.21, "magnetic_order": "none", "formation_energy_with_spin_orbit_eV_per_atom": -0.561, "band_gap_with_spin_orbit_eV": 0.0, "states_at_fermi_level_with_spin_orbit_per_eV_per_atom": 0.017, "dimensions_of_bonding": 3, "is_polar": false, "nearest_neighbours_Å": {"Mo–Se": 2.62, "Tl–Se": 3.47}, "neighbours": {"Tl": "9 Se (6 at 3.47 and 3 at 3.52 Å)", "Mo": "4 Se (1 at 2.62, 1 at 2.64 and 2 at 2.71 Å) and 6 Mo (2 at 2.63 and 4 at 2.71 Å)", "Se": "4 Mo (1 at 2.62, 1 at 2.64 and 2 at 2.71 Å) and 3 Tl (2 at 3.47 and 1 at 3.52 Å)"}, "shortest_distances_of_other_pairs_Å": {"Tl–Mo": 3.89}, "lowest_mixture_of_other_formulas": [{"formula": "Tl2Mo9Se11", "space_group": "R-3", "share_of_atoms": 0.786, "formation_energy_eV_per_atom": -0.606, "structure_is_from": "the Materials Project"}, {"formula": "Tl2Se", "space_group": "P3", "share_of_atoms": 0.107, "formation_energy_eV_per_atom": -0.45, "structure_is_by_analogy": true}, {"formula": "Mo", "share_of_atoms": 0.107}], "energy_above_that_mixture_meV_per_atom": -62}, "measured": ["The measured superconducting critical temperature is 4.2 K, with about 6% of the Tl missing, by AC susceptibility, on single crystals and polycrystals (Petrović et al., arXiv:1007.5365, 2010).", "Another published value of the superconducting critical temperature is 5.8 K, the highest observed (quoted by Gannon et al., arXiv:1806.08153, 2018).", "The measured Sommerfeld coefficient is 0.91 mJ/K² per mole of formula units, with about 6% of the Tl missing, from 1.3 to 10 K, by relaxation calorimetry, on a single crystal (Petrović et al., arXiv:1007.5365, 2010).", "Measured: Sommerfeld coefficient 0.065 mJ/(K² mol of atoms) (with about 6% of the Tl missing, from 1.3 to 10 K, by relaxation calorimetry, on a single crystal).", "Measured: band gap 0 eV (Fe3Te3Tl type, a metal, no gap)."], "notes_on_the_results": {"notes": ["The states at the Fermi level are averaged over about 0.1 eV. The mesh of k-points doesn't resolve so few, so they and the Sommerfeld coefficient are only rough.", "Through its 9 Se, Tl shares faces with 2 Tl and 3 Mo, edges with 6 Tl and 6 Mo, and corners with 15 Mo. Through its 4 Se, Mo shares a face with 1 Tl, edges with 2 Tl and 4 Mo, and corners with 5 Tl and 4 Mo (Mo–Se–Mo 60 to 112°).", "The relaxed crystal is itself among the listed phases, one from the Materials Project, and the Materials Project or the COD lists a sample in its space group.", "No moments survive from a start with parallel spins.", "It has no gap, as the valence and conduction bands overlap, by at least 0.15 eV.", "With spin–orbit coupling it has no gap, as the valence and conduction bands overlap by at least 0.14 eV. Without it there is none, as they overlap by at least 0.15 eV. The two overlaps come from different k-points, so a change in them needn't all be the coupling's.", "Its bands, in r²SCAN, touch or overlap only slightly, and that functional can close a real gap."]}, "run_times": {"relaxation_and_ground_state": ["Our DFT code, r²SCAN single point (14 atoms, 45 k-points, spin-polarised): 17 s on 4 vCPUs (AMD EPYC).", "Our DFT code, r²SCAN relaxation (14 atoms, 45 k-points, 6 steps): 24 s on 4 vCPUs (AMD EPYC).", "Our DFT code, r²SCAN relaxation (14 atoms, 144 k-points, 3 steps): 11 s on 16 vCPUs (AMD EPYC).", "Our DFT code, r²SCAN single point with band energies, 2 runs (14 atoms, 112 k-points): 13 s (bands at 58 k-points) and 23 s (bands at 287 k-points) on 16 vCPUs (AMD EPYC).", "Our DFT code, r²SCAN single point with band energies (14 atoms, 112 k-points, bands at 8 k-points): 15 s on 4 vCPUs (AMD EPYC).", "Our DFT code, r²SCAN single point with density of states (14 atoms, 112 k-points, 896-point k-mesh for the density of states): 15 s on 16 vCPUs (AMD EPYC).", "Our DFT code, r²SCAN+SOC single point with density of states (14 atoms, 112 k-points, 896-point k-mesh for the density of states): 48 s on 16 vCPUs (AMD EPYC).", "Our DFT code, r²SCAN+SOC single point with band energies (14 atoms, 112 k-points, bands at 10 k-points): 22 s on 16 vCPUs (AMD EPYC).", "Together these used 39 vCPU-minutes."]}}